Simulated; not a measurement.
{"formula": "RuSe2", "space_group": "Pa-3", "property": "point defect", "of": {"defect": "interstitial H"}, "method": {"name": "HSE06 supercell at one k-point, with the atoms held where r²SCAN left them after a search in PBEsol, and corrected for its size", "program": "VASP 6.6.1, with our DFT code for the band gap and the permittivities, and pydefect 0.10.1 for the correction", "known_error": "Hydrogen's levels were 0.09 eV from measured ones on average in eight semiconductors."}, "notes": ["Charges from +1 to −1 were calculated, in a supercell of 48 atoms whose images lie 10.3 Å apart. There, at one mean-value k-point, away from Γ, VASP relaxed nine defect structures with PBEsol, and then, with r²SCAN, the best at each charge that the defect held. A relaxation stops, often at its first step in the second functional, once it is predicted to gain under 4 meV more in the first or 8 meV in the second, and that gain is counted. One that runs out of steps may have up to 50 meV left. The size correction (after Kumagai and Oba) uses a static permittivity of 21.", "This method can miss carriers that trap themselves on low-spin Co in its oxides, so it may miss one on Ru here, and a shallow level may in truth be deep.", "Only the nearest neighbours are listed, so longer bonds may be left out.", "A shallow level's depth isn't the hybrid's own, since the model takes its mass and permittivity from the study in r²SCAN."], "caution": "Some of these results are doubtful; see the notes after them.", "values": {"host_band_gap_eV": 1.26, "stable_charges": [1, 0], "transition_levels": [{"charges": "+1/0", "above_valence_band_eV": 1.25, "below_conduction_band_eV": 0.01, "kind": "shallow donor"}]}, "structure": {"cell": {"a": 5.971}, "sites": [["Ru", "4a", 0, 0, 0], ["Se", "8c", 0.3803, 0.3803, 0.3803]], "relaxed_in": "r²SCAN", "starting_structure": "a measured one from the Crystallography Open Database"}, "ground_state": {"method": "r²SCAN", "program": "our DFT code", "energy_above_hull_meV_per_atom": 0, "magnetic_order": "none"}, "notes_on_the_results": {"notes": ["VASP then ran HSE06 on two of the defect's structures and on the perfect cell, with the atoms held. Those are the states that were stable in r²SCAN or might become so, and the hybrid hasn't tested any other charge. The valence-band top is the perfect cell's highest level, moved by r²SCAN's step from its k-point to the true top, and the gap of 1.3 eV is HSE06's by our DFT code.", "As the Fermi level rises through the gap, the defect's charge goes from +1 to 0. (+1/0) is shallow: no deeper state of its electron was found, and a hydrogen-like model with a calculated band mass of 0.33 free-electron masses binds it by roughly 0.01 eV. No negative state was found to be stable in the gap.", "Counting from the valence-band top, the study from r²SCAN's energies, in the same gap, has (+1/0) shallow, about 0.01 eV from the conduction-band bottom by a hydrogen-like model.", "At a charge of +1, it has 1 Ru at 1.56 Å.", "In HSE06 some of the charge is in a band at a charge of 0, so that state is left out.", "These further numbers aren't settled. A state at a charge of 0 isn't counted, since some of the charge is in a band. If it is counted, then by HSE06's own states, at +1 and 0, (+1/0) lies 0.47 eV inside the conduction band. The energy of so spread an electron depends on the cell. At its one k-point, the perfect crystal's lowest empty level lies 0.68 eV above the conduction-band bottom, and the electron gains up to 0.15 eV by exchange with itself.", "The remaining notes are on the crystal's structure and ground state.", "At its size, the gap in r²SCAN is typically 20 to 40% too narrow, by our tests, and can be under half the real one."]}, "run_times": {"this_property": ["Our DFT code, r²SCAN single point (12 atoms, 54 k-points): 4 s on 4 vCPUs (AMD EPYC).", "Our DFT code, HSE06 single point (12 atoms, 5×5×5 k-mesh): 40 s on 16 vCPUs (Intel Xeon).", "Our DFT code, r²SCAN single point with band energies (12 atoms, 5×5×5 k-mesh, bands at 4 k-points): 4 s on 4 vCPUs (AMD EPYC).", "Our DFT code, r²SCAN DFPT Γ-point phonons, permittivity and Born charges with their ground state (12 atoms, 108 k-points, further k-points of its own for the field's response): 57 s on 16 vCPUs (AMD EPYC).", "pydefect, finite-size charge corrections, 10 runs: 1 to 2 s each on 4 vCPUs (AMD EPYC), summing to 11 s.", "Its runs, timed or not, include those on the perfect crystal, and the semilocal search for the defect's structures."]}}